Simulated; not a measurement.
{"step": "SiH3Cl* → SiH3* + Cl*", "covered_by": "Br*, 12 in the cell, or 7.9 a nm²", "face": "TaSi₂(10-12)", "about": "Part of a network of reactions for the thermal atomic layer deposition of TaSi2 on itself. The slab was cut from the crystal at rev-vdW-DF2's lattice (a = 4.800, c = 6.586 Å), and is 7.6 Å thick, with its lowest 52% of atoms held and Si outermost. In rev-vdW-DF2 it had the lowest surface energy of 24 endings of 6 low-index faces that aren't polar, each in its smallest cell, at chemical potentials midway between those of the film's equilibria with its two neighbouring solids. In rev-vdW-DF2's tests of this slab with Cl, CO and an adatom, a finer k-mesh than the energies' moved an energy of adsorption by up to 0.009 eV (0.6%), a wider cell (where the site was the same) by 0.01 eV (0.7%), and more held layers by 0.06 eV (3.8%), where the percentages are of those energies' mean size.", "method": "Plane-wave PAW DFT in our DFT code. rev-vdW-DF2 made the structures and vibrations, from starts that learned potentials proposed, and r²SCAN+rVV10, optB88-vdW and RPBE are single points on those structures. optB88-vdW is close kin to rev-vdW-DF2, so their agreement shows little. RPBE has no dispersion, so it binds large fragments too weakly, to the slab and to each other. A star marks what is adsorbed. Energies are electronic, with no zero-point energy unless they say so. PET-MAD ran with D3 dispersion. The slab is Ta27Si60, with its lowest 45 atoms held, in a cell of 1.53 nm² by 25 Å, with a dipole correction. Its k-mesh is 2×2 shifted for structures and 3×3 shifted for energies, which are extrapolated from a Gaussian smearing of 0.2 eV. Each energy had a search for lower electronic states. rev-vdW-DF2's also tested for a magnet, and the other methods have spin only where it found one. In a bond or a structure the slab's atoms are marked (s) and the layer's (l), and z is from the slab's highest atom under the layer alone. Atoms count as bonded within 1.22 times the sum of their covalent radii plus 0.1 Å, and hollows of different stacking aren't told apart. Wavenumbers are with the slab held still, so by the reduced mass the stretch of a bond to one of its atoms is too low, by up to about half where that atom is much the lighter. The layer is held still too, so the stretch of a heavy atom's bond to one of its light atoms can be several times too low. The layer's copies are spectators, and whatever the equation names is added to them. Every structure has that same count, which stay whole on the slab but are arranged anew, and its energy is taken against the layer alone, as its own search arranged it, which needn't be the lowest way. What is added can squeeze the spectators into the rest of a small cell, which can cost more than on a wide face at this coverage. Only a metal atom that is added, bare or in a complex, may bond to spectators, and not if one of its ligands is their like. Any other bond to one counts as another species, and so as another step. Whether such a layer would form, or last at a process's temperature, isn't tested here. Each reactant and product is at its lowest found, in a cell of its own with the whole layer. But SiH3Cl* was sought by landing the free molecule, so a lower form may lie behind a barrier. A path may pass through such a form, and the values still count from the given one.", "the_layer_alone_in_rev-vdW-DF2": {"copies_by_their_bonds": {"Br to 1 Si and 1 Ta": 6, "Br to 1 Si": 5, "Br to 1 Ta": 1}, "it_rebuilds_the_face": "It moves atoms of the slab by up to about 1.4 Å."}, "search": "The learned potential PET-MAD began 18 scans and 40 guesses with the bonds half made, tried tops in 64 further arrangements of the spectators, and refined the lowest. DFT tried 2 of its lowest paths, and a lower one may exist. Moves between sites, of the spectators too, are taken to be faster than the step.", "known_errors": ["Against 15 barriers of small molecules on Ru, Rh, Ir and NiAl, derived from measurements (three are those of functionals that match molecular beams, one of them RPBE), the mean absolute error was 0.41 eV (46% of the mean size) in rev-vdW-DF2, 0.50 (55%) in r²SCAN+rVV10, 0.35 (39%) in optB88-vdW and 0.16 (18%) in RPBE. On average rev-vdW-DF2 put the 7 from the gas 0.56 eV (77%) too low, the 5 splittings on the surface 0.29 eV (31%) too low and the 3 recombinations 0.28 eV (22%) too high. In rev-vdW-DF2, 29 differences between them of over 0.2 eV (0.87 on average) were 58% off, and 86% had the right sign. So rev-vdW-DF2 missed our pass mark (0.2 eV and 25%, with differences under 50% off and 85% right in sign). RPBE met it. Trends between faces are barely tested. No measured case had a halogen, a precursor or a large ligand, or was on Mo or a silicide.", "That check is of clean faces. Among spectators only two values were checked, water's binding among O on Ru and CO's barrier to burning among O on Rh (with 0.44 of a layer, against the measured 0.5), and the mean absolute error was 0.18 eV (20% of the mean size) in rev-vdW-DF2, 0.33 (37%) in r²SCAN+rVV10, 0.18 (21%) in optB88-vdW and 0.27 (30%) in RPBE. These are too few for a pass.", "A lower arrangement may exist. A fragment that is no step's reactant has seldom had such a start.", "Of 161 random states and tops on covered faces, a search twice as long from another seed found one lower by over 0.1 eV for 29 (18%), by 1.12 eV at most, and only a higher one for 25. It found one for 1 of the 2 that had none.", "In 14 random cases with no spin in the narrower cells, VASP's r²SCAN+rVV10 gave the saddles' heights over their two ends within 0.008 eV of this program's on average (1.0% of their mean size), and 0.04 eV at worst."], "outcome": "The top is a saddle that was converged on DFT's forces, with a negative curvature along its mode. DFT relaxations from its two sides gave the structures before and after it. Those could stop at 0.05 eV/Å, so either may be a shelf and no true minimum.", "top_above_the_reactants_eV": {"covered": {"rev-vdW-DF2": 1.79, "r²SCAN+rVV10": 2.03, "optB88-vdW": 2.11, "RPBE": 2.81, "range": "1.02 eV, 47% of their mean size (0.32 eV without RPBE)"}, "clean": {"rev-vdW-DF2": 0.25, "r²SCAN+rVV10": 0.27, "optB88-vdW": 0.3, "RPBE": 0.27}}, "top_above_the_free_molecule_eV": {"covered": {"rev-vdW-DF2": 1.53, "r²SCAN+rVV10": 1.76, "optB88-vdW": 1.76, "RPBE": 2.92, "range": "1.39 eV, 70% of their mean size (0.23 eV without RPBE)", "signs": "agree"}, "clean": {"rev-vdW-DF2": -0.71, "r²SCAN+rVV10": -0.76, "optB88-vdW": -0.5, "RPBE": 0.08}}, "top_above_the_products_eV": {"covered": {"r²SCAN+rVV10": 0.85, "optB88-vdW": 0.94}, "clean": {"rev-vdW-DF2": 0.77, "r²SCAN+rVV10": 0.88, "optB88-vdW": 0.9, "RPBE": 0.68}}, "reaction_energy_eV": {"covered": {"r²SCAN+rVV10": 1.18, "optB88-vdW": 1.17, "RPBE": 2.18, "signs": "agree"}, "clean": {"rev-vdW-DF2": -0.52, "r²SCAN+rVV10": -0.61, "optB88-vdW": -0.6, "RPBE": -0.4}}, "rise_of_the_top_from_the_clean_face_eV": {"rev-vdW-DF2": 2.24, "r²SCAN+rVV10": 2.52, "optB88-vdW": 2.26, "RPBE": 2.84, "range": "0.60 eV, 24% of their mean size (0.28 eV without RPBE)", "signs": "agree"}, "rates": {"about": "By transition-state theory, at kT/h over the highest in free energy of the top and the two sides, with no tunnelling, diffusion or count of equivalent paths. Where two fragments meet, a constant is per site, and is to be multiplied by both coverages. The adsorbate's atoms vibrate harmonically on a rigid slab, with imaginary modes and those under 50 cm⁻¹ raised to that, which understates the entropy of what is loosely bound. They leave out the layer's own vibrations and the entropy of its arrangements.", "°C": [200, 300, 400], "forward": {"rev-vdW-DF2_zero_point_change_to_the_top_eV": -0.04, "rev-vdW-DF2_prefactor_over_the_top_at_300_°C_per_s": "8.2e+09", "log10_rate_constant_per_s": {"rev-vdW-DF2": [-8.7, -5.5, -3.3], "r²SCAN+rVV10": [-11.3, -7.6, -5.0], "optB88-vdW": [-12.1, -8.3, -5.7], "RPBE": [-19.5, -14.4, -10.9], "range": [10.8, 8.9, 7.6], "range_without_RPBE": [3.4, 2.8, 2.4]}}, "backward": {"rev-vdW-DF2_zero_point_change_to_the_top_eV": -0.05, "rev-vdW-DF2_prefactor_over_the_top_at_300_°C_per_s": "2.0e+12", "log10_rate_constant_per_s": {"rev-vdW-DF2": [6.1, 7.1, 7.9], "r²SCAN+rVV10": [3.7, 5.2, 6.2], "optB88-vdW": [2.7, 4.4, 5.6], "RPBE": [6.1, 7.2, 7.9], "range": [3.4, 2.8, 2.3], "range_without_RPBE": [3.4, 2.7, 2.3]}}, "from_the_gas": {"about": "Of an ideal gas that is trapped at every collision, and then either leaves or takes this step, on 15 sites a nm². It assumes a free way to where the path begins, which may be a ready hole in the layer, so the real chance may be orders of magnitude lower.", "collisions_per_site_and_s_at_10_Pa": [9900.0, 9000.0, 8300.0], "log10_chance_per_collision_if_the_way_in_is_free": {"rev-vdW-DF2": [-21.2, -18.3, -16.2], "r²SCAN+rVV10": [-23.7, -20.3, -17.9], "optB88-vdW": [-23.7, -20.3, -17.9], "RPBE": [-36.0, -30.5, -26.6], "range": [14.8, 12.2, 10.4], "range_without_RPBE": [2.5, 2.0, 1.7]}}}, "in_rev-vdW-DF2": {"apart": {"SiH3Cl*": "it lies clear of the slab", "Cl*": "Cl to 1 Si and 1 Ta", "SiH3*": "Si to 1 Si"}, "along_the_path": {"before": {"eV_against_the_top_on_the_structures_mesh": -0.07, "parting_Si1–Cl5_Å": 2.24, "bonded": "Si to 1 Si and 2 Ta; H to 1 Ta (×2); Cl to 1 Si"}, "top": {"eV_against_the_top_on_the_structures_mesh": 0.0, "parting_Si1–Cl5_Å": 2.65, "bonded": "Si to 3 Si and 2 Ta; H to 1 Ta (×2); Cl to 1 Si"}, "after": {"eV_against_the_top_on_the_structures_mesh": -0.07, "parting_Si1–Cl5_Å": 3.13, "bonded": "Si to 2 Si and 2 Ta; H to 1 Ta (×2); Cl to 1 Si"}}, "at_the_top": {"bonds_to_the_slab_Å": {"Si1–Ta(s)": [2.54, 2.59], "Si1–Si(s)": [2.71, 2.77, 2.81], "H2–Ta(s)": [1.87], "H3–Ta(s)": [1.83], "Cl5–Si(s)": [2.19]}, "own_bonds_Å": {"Si1–H2": 1.75, "Si1–H3": 1.8, "Si1–H4": 1.47, "Si1–Cl5": 2.65}, "bader_charge_e": -0.89, "bader_charges_e": {"Si1": 1.29, "H2": -0.49, "H3": -0.43, "H4": -0.58, "Cl5": -0.68}, "work_function_eV": {"the_layer_alone": 5.26, "with_it": 5.19}, "wavenumbers_cm-1": "74i 115 162 224 270 316 606 625 645 696 790 944 1560 1665 2252", "to_the_nearest_spectators_Å": ["Cl5–Br(l) 3.15", "H3–Br(l) 3.27", "Si1–Br(l) 3.28"], "structure_Å": "Si1 0.00 0.00 0.72; H2 -0.11 1.73 0.48; H3 1.34 -1.19 0.81; H4 -0.48 -0.15 2.10; Cl5 2.10 1.00 1.99; Ta(s) -0.06 1.52 -1.38; Ta(s) 1.32 -1.29 -1.02; Si(s) -2.43 0.58 -0.48; Si(s) -0.95 -2.52 -0.07; Si(s) 2.33 1.03 -0.19; Br(l) 4.69 2.74 1.65; Br(l) 3.39 -3.35 2.16; Br(l) -2.92 1.04 1.79"}}, "notes": ["SiH3Cl* is bound differently on the clean face (Si to 1 Si and 2 Ta; H to 1 Ta (×2)), so the two faces' values are of unlike states.", "In RPBE the reactant lies above the free molecule at this structure, so barriers and rates from that state mean little there."], "doubts": ["Some of these results are doubtful; see the notes after them."], "notes_on_the_results": {"doubts": ["SiH3Cl*, with the layer, moves an atom of the slab by about 1.36 Å, so it doesn't simply lie on the face as that was cut.", "In rev-vdW-DF2 1 of 5 starts of SiH3Cl* didn't stay as they were. The lowest of those became SiH2Cl* + H*, 1.00 eV above the given state, which may be short-lived.", "On PET-MAD 7 of 40 starts of SiH3Cl* on the clean face broke up, so it may split as it lands. Its state is only the lowest that stayed whole.", "Cl*, with the layer, moves an atom of the slab by about 1.97 Å, so it doesn't simply lie on the face as that was cut.", "SiH3*, with the layer, moves an atom of the slab by about 1.19 Å, so it doesn't simply lie on the face as that was cut.", "In rev-vdW-DF2 3 of 4 starts of SiH3* didn't stay as they were. The lowest of those moved an atom of the surface by 2.0 Å, 0.61 eV below the given state, which may be short-lived.", "The top, with the layer, moves an atom of the slab by about 0.93 Å, so it doesn't simply lie on the face as that was cut."]}, "run_times": ["a search for a fragment's layers with the learned potential PET-MAD (109 atoms): 3,110 s on 16 vCPUs (AMD EPYC).", "anneals by molecular dynamics, and relaxations with a learned potential, and not DFT (99 atoms): 97 s on one shared H100.", "relaxations with a learned potential, and not DFT (99 atoms): 2 s on one shared H100.", "rev-vdW-DF2 relaxation of a slab in our DFT code, 5 runs (99 atoms): 123 to 386 s each on 16 vCPUs (AMD EPYC, Intel Xeon).", "rev-vdW-DF2 single point on a slab in our DFT code, with a search for lower electronic states, 3 runs (99 to 104 atoms): 60 to 465 s each on 16 vCPUs (AMD EPYC, Intel Xeon).", "a search for a fragment's poses with the learned potential PET-MAD (92 atoms): 499 s on 16 vCPUs (AMD EPYC).", "a search for a step's saddles with the learned potential PET-MAD, 2 runs (92 to 104 atoms): 617 to 2,174 s each on 16 vCPUs (AMD EPYC).", "a search for a fragment's poses among spectators with the learned potential PET-MAD (104 atoms): 1,011 s on 16 vCPUs (AMD EPYC).", "rev-vdW-DF2 search for a saddle and its ends in our DFT code, with the learned potential PET-MAD choosing the steps (104 atoms): 835 s on 16 vCPUs (AMD EPYC).", "r²SCAN+rVV10 single point on a slab in our DFT code, with a search for lower electronic states, 2 runs (99 to 104 atoms): 281 to 433 s each on 16 vCPUs (AMD EPYC, Intel Xeon).", "optB88-vdW single point on a slab in our DFT code, with a search for lower electronic states, 2 runs (99 to 104 atoms): 100 to 109 s each on 16 vCPUs (AMD EPYC).", "RPBE single point on a slab in our DFT code, with a search for lower electronic states, 2 runs (99 to 104 atoms): 61 to 75 s each on 16 vCPUs (AMD EPYC).", "rev-vdW-DF2 force constants of an adsorbate by finite differences in our DFT code (104 atoms): 1,660 s on 16 vCPUs (Intel Xeon)."]}